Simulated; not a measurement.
{"formula": "RbGaO2", "space_group": "Pbca", "property": "Bader charges", "method": {"name": "r²SCAN, with Bader's analysis of the density", "program": "our DFT code", "known_error": "In our tests on over 100 crystals, our DFT code's and VASP's mean charges of an element differed by 0.01 e in the median, and by about 0.3 e at most, in perchlorates, where our DFT code's match a calculation with all the electrons."}, "notes": ["A Bader charge is not an oxidation state: in a salt it's usually smaller, and in an alloy it also counts how the atoms share the space.", "Our own script averages the atoms' charges, and gives any maximum of the density on a bond between two like atoms of a non-metal or metalloid to those atoms.", "The remaining notes are on the crystal's structure and ground state.", "The gap in r²SCAN is typically 20 to 30% too narrow, by our tests."], "values": {"mean_charges_e": {"Rb": 0.84, "Ga": 1.92, "O": -1.38}, "mean_basin_volumes_Å3": {"Rb": 23.4, "Ga": 8.8, "O": 16.3}}, "structure": {"cell": {"a": 5.627, "b": 11.311, "c": 16.287}, "sites": [["Rb", "8c", 0.1969, 0.2387, 0.1859], ["Rb", "8c", 0.2451, 0.0152, 0.5631], ["Ga", "8c", 0.2128, 0.2398, 0.4368], ["Ga", "8c", 0.2427, 0.006, 0.8119], ["O", "8c", 0.0522, 0.5193, 0.2213], ["O", "8c", 0.084, 0.7112, 0.0187], ["O", "8c", 0.1748, 0.5972, 0.3965], ["O", "8c", 0.1882, 0.1578, 0.8492]], "relaxed_in": "r²SCAN", "starting_structure": "a calculated one from the Materials Cloud three-dimensional crystals database, as copied in the data set Massive Atomic Diversity"}, "ground_state": {"method": "r²SCAN", "program": "our DFT code", "energy_above_hull_meV_per_atom": 0, "magnetic_order": "none"}, "run_times": {"this_property": ["Our DFT code, r²SCAN single point with Bader charges (64 atoms, 40 k-points): 75 s on 16 vCPUs (Intel Xeon)."]}}